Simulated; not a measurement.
{"formula": "CaLa2PdO6", "space_group": "P2_1/c", "property": "quasiparticle band gap", "method": {"name": "G₀W₀ from r²SCAN, without phonons or spin–orbit coupling, but for the values that name the coupling", "program": "dft", "known_error": "In our tests on nine compounds of Fe, Co, Ni, Ru or Pt without moments, whose gaps are under 3 eV, G₀W₀ from r²SCAN missed the measured gap by 0.25 eV on average, and was usually too wide."}, "notes": ["For the gap with spin–orbit coupling, each band edge is moved as the coupling moves it in r²SCAN.", "Excitons absorb light below this gap: by some tens of meV in a covalent semiconductor, by up to several tenths of an eV in an oxide, and by 1 to 4 eV where molecular ions or separate groups, such as NO₂⁻ or VO₄³⁻, hold them.", "The DFT code gives the quasiparticle levels, and our own scripts extrapolate them in plane waves and k-points and interpolate them onto a denser mesh of k-points.", "Coordinates of k are in the reciprocal axes of the conventional cell."], "values": {"band_gap_eV": 3.81, "gap_type": "direct, or nearly so", "valence_top_at": "zone-boundary point k = (0.5, 0.5, −0.5)", "conduction_bottom_at": "zone-boundary point k = (0.5, 0.5, −0.5)", "least_direct_gap_eV": 3.81, "numerical_error_eV": 0.06, "quasiparticle_weight_at_valence_top": 0.75, "quasiparticle_weight_at_conduction_bottom": 0.76, "gap_between_the_same_states_in_r²SCAN_eV": 2.29, "gap_between_the_same_states_with_bare_exchange_eV": 12.1, "band_gap_with_spin_orbit_eV": 3.77, "least_direct_gap_with_spin_orbit_eV": 3.77}, "structure": {"cell": {"a": 5.681, "b": 5.91, "c": 9.891, "beta": 124.59}, "sites": [["Ca", "2a", 0, 0, 0], ["La", "4e", 0.2649, 0.0558, 0.749], ["Pd", "2d", 0.5, 0, 0.5], ["O", "4e", 0.1606, 0.0402, 0.267], ["O", "4e", 0.266, 0.6868, 0.0523], ["O", "4e", 0.379, 0.2171, 0.06]], "relaxed_in": "r²SCAN", "starting_structure": "a calculated one from the Alexandria database"}, "ground_state": {"method": "r²SCAN", "program": "dft", "energy_above_hull_meV_per_atom": 0, "band_gap_eV": 2.28, "magnetic_order": "none"}, "notes_on_the_results": {"notes": ["Other k-points, in another valley or along a flat band, lie so near an edge in energy that whether the gap is direct is too close to tell. Taken at face value, the valence band is about as high at the zone-boundary point k = (0.5, 0, 0) as at the zone-boundary point k = (0.5, 0.5, −0.5).", "On 24 k-points, with the screening and the empty bands cut off at 100 eV, G₀W₀'s gap is an unconverged 3.70 eV. Extrapolating the mesh, from 8 and 24 points, changes that by 0.00 eV. Extrapolating the basis, by runs with harder PAW files and cutoffs of up to 260 eV on a coarser mesh, and by a remainder that is fitted to higher cutoffs in small cells, changes it by +0.11 eV. The numerical error is about ±0.06 eV, mostly from the basis."]}, "run_times": {"this_property": ["G₀W₀@r²SCAN quasiparticle energies with their ground state, 4 runs (20 atoms): from 16 s (2 k-points, 707 bands, 100 eV screening cutoff) to 64 s (2 k-points, 1,402 bands, 165 eV screening cutoff) on 4 vCPUs (Intel Xeon), summing to 3.0 min.", "G₀W₀@r²SCAN quasiparticle energies with their ground state, 2 runs (20 atoms): 91 s (2 k-points, 2,688 bands, 260 eV screening cutoff) and 2.0 min (24 k-points, 707 bands, 100 eV screening cutoff) on 16 vCPUs (Intel Xeon).", "r²SCAN single point with band energies (20 atoms, 36 k-points, bands at 8 k-points): 16 s on 4 vCPUs (Intel Xeon).", "r²SCAN+SOC single point with band energies (20 atoms, 36 k-points, with a search for the band edges over many further k-points): 29 s on 16 vCPUs (Intel Xeon).", "Together these used 78 vCPU-minutes."]}}